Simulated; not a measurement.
{"formula": "Cr2Ru5Ir", "space_group": "Amm2", "property": "Bader charges", "method": {"name": "r²SCAN, with Bader's analysis of the density", "program": "our DFT code", "known_error": "In our tests on over 100 crystals, our DFT code's and VASP's mean charges of an element differed by 0.01 e in the median, and by about 0.3 e at most, in perchlorates, where our DFT code's match a calculation with all the electrons."}, "notes": ["Sites are numbered by element in the order of the structure's list, and are given only where an element's atoms differ by 0.05 e or more.", "A Bader charge is not an oxidation state: in a salt it's usually smaller, and in an alloy it also counts how the atoms share the space.", "Our own script averages the atoms' charges, and gives any maximum of the density on a bond between two like atoms of a non-metal or metalloid to those atoms.", "Electrons between the atoms, as in an electride, count as an atom's unless the density has a maximum there.", "The values leave out spin–orbit coupling.", "The remaining notes are on the crystal's structure and ground state.", "r²SCAN puts the magnetic metals Cr, Fe and Co too low in energy beside many of their compounds, so one that has been made can seem unstable, most of all where that element is among its competing phases.", "r²SCAN can give a metal moments that are too large, or that the real one lacks, and can choose the wrong order."], "values": {"mean_charges_e": {"Cr": 0.92, "Ru": -0.22, "Ir": -0.75}, "charges_of_unlike_sites_e": {"Ru1": -0.29, "Ru2": -0.2, "Ru3": -0.2}, "mean_basin_volumes_Å3": {"Cr": 9.4, "Ru": 14.5, "Ir": 16.6}}, "structure": {"cell": {"a": 4.272, "b": 5.395, "c": 9.356}, "sites": [["Cr", "2a", 0, 0, 0], ["Cr", "2b", 0.5, 0, 0.3337], ["Ru", "2a", 0, 0, 0.4998], ["Ru", "4d", 0, 0.247, 0.2512], ["Ru", "4e", 0.5, 0.2474, 0.0843], ["Ir", "2b", 0.5, 0, 0.8356]], "relaxed_in": "r²SCAN", "starting_structure": "a calculated one from the Open Quantum Materials Database"}, "ground_state": {"method": "r²SCAN", "program": "our DFT code", "energy_above_hull_meV_per_atom": 30, "magnetic_order": "ferrimagnetic"}, "run_times": {"this_property": ["Our DFT code, r²SCAN single point with Bader charges (8 atoms, 864 k-points, spin-polarised): 59 s on 16 vCPUs (AMD EPYC)."]}}